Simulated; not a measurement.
{"material": "P6₃/mmc Er(0001) on Cmcm BaPd(010)", "family": "joints between two conductors", "design": {"substrate": "BaPd", "film": "Er", "fit": 1}, "method": "One abrupt interface between two stoichiometric slabs in vacuum, at 0 K, with the film strained to the substrate. Indices are on the axes of each space group's standard setting. Each crystal was relaxed beforehand in r²SCAN+rVV10 in VASP. The learned potential PET-MAD ranked its faces and endings, and with D3 chose the arrangement, and but for magnetic metals and some other magnets set the film's thinning and inner displacements and each slab's far face, which DFT holds as they are. r²SCAN+rVV10 in our DFT code (PAW, 480 eV, dipole correction) relaxed up to 6 Å on each side of the interface, and the same atoms of each slab alone, for up to three pairs of endings. The values are those of the pair with the highest work of separation less the cost of its two cuts, which is the potential's less what the bare slabs gain in DFT.", "check_against_measurements": {"summary": "The works were compared with published values for 30 pairs. The 6 pairs of solid elements, whose values rest on estimated surface energies, were 0.27 J/m² off (root mean square), but the 24 of a metal on a carbide, nitride or boride, mostly measured as liquid drops and then raised by 28% (the median by which the solid metals' calculated surface energies exceed their liquids' measured surface tensions), were 1.3 J/m² too high on average, and their differences hardly beat predicting none (1.15 against 1.26 J/m²). The work functions of 41 faces, nearly all of elements, were 0.31 eV off, and 0.11 eV too low on average. Works between other compounds, and the distance, are unchecked. About a fifth of the library was added after this comparison: most of its magnets, ordered alloys and semimetals, every crystal of over 24 atoms, and those with Pr, Nd or a noble gas.", "properties": {"work of separation": {"bar": "missed, with an error in a change of 1.18 J/m², against a bar of 0.45 and 1.44 for predicting no change", "least_change_taken_as_resolved": "1.45 J/m²"}, "contact potential": {"bar": "missed, with an error in a change of 0.41 eV, against a bar of 0.30 and 0.82 for predicting no change", "least_change_taken_as_resolved": "0.45 eV"}}}, "known_limit": "Where our DFT code holds a lanthanide's 4f shell in the core, it uses pslibrary's PAW files with an added f projector. That projector was set by agreement with VASP, so a repeat in VASP isn't wholly independent.", "warnings": ["The 4f electrons of Er are held in the core, as for a trivalent atom, by pslibrary's PAW files with an added f projector that was set by agreement with VASP.", "Nothing tests how far the two crystals would react in time, or whether this interface could be grown. Other faces, endings or oxygen contents can give very different values."], "caution": "Some of these results are doubtful; see the notes after them.", "substrate": {"formula": "BaPd", "space_group": "Cmcm", "lattice_lengths_A": [4.395, 11.812, 4.611], "face": "(010)", "cells_in_the_ending": 1, "outer_planes_before_relaxing": "Ba, Pd at 0.8 Å, Pd at 2.5 Å", "on_the_relaxed_bare_face": "each element's outermost atom lies at a depth of 0.0 Å for Ba and 1.0 Å for Pd", "bare_work_function_eV": 2.14}, "film": {"formula": "Er", "space_group": "P6_3/mmc", "lattice_lengths_A": [3.568, 3.568, 5.516], "face": "(0001)", "cells_in_the_ending": 1, "outer_planes_before_relaxing": "Er, Er at 2.8 Å", "note": "The lattice lengths are the unstrained crystal's, and the bare levels the strained film's.", "bare_work_function_eV": 3.42}, "fit": "15 cells of Er(0001) on 8 of BaPd(010), with [2-750] along [10-1], in 162.1 Å² and 139 atoms; the film is strained by −0.5% and −1.5% in the plane and +0.9% along its normal", "values": {"work_of_separation_J_per_m2": 1.6, "shortest_distance_across_A": 2.65, "contact_potential_eV": 1.29}, "standard_errors": {}, "definitions": {"work_of_separation_J_per_m2": "The energy to part the interface into two relaxed slabs, with the film still strained.", "shortest_distance_across_A": "The shortest distance between an atom of the substrate and one of the film.", "contact_potential_eV": "The film's work function less the substrate's, on the bare faces that join."}, "search": ["the learned potential PET-MAD, with D3's dispersion, relaxed 32 placings, and has a work of separation of 1.45 J/m² for this one", "BaPd ends, before relaxing and in one cell of its face, in Ba, Pd at 0.8 Å, Pd at 2.5 Å", "Er ends, before relaxing and in one cell of its face, in Er, Er at 2.8 Å", "the potential has no spin, and was given Y in place of Er"], "other_endings": [], "bonding": "shortest distance across 2.65 Å (Er–Pd, the film's atom first); contacts within 1.17 times their covalent radii and 0.7 Å of both atoms' shortest: Er–Pd 13.6 per nm² at 2.65–3.09 Å", "structure": {"cell_A": [[8.789, 9.222, 0.0], [-8.789, 9.222, 0.0], [0.0, 0.0, 38.4]], "symbols": "Ba Pd Pd Ba Ba Pd Pd Ba Ba Pd Pd Ba Ba Pd Pd Ba Ba Pd Pd Ba Ba Pd Pd Ba Ba Pd Pd Ba Ba Pd Pd Ba Ba Pd Pd Ba Ba Pd Pd Ba Ba Pd Pd Ba Ba Pd Pd Ba Ba Pd Pd Ba Ba Pd Pd Ba Ba Pd Pd Ba Ba Pd Pd Ba Er Er Er Er Er Er Er Er Er Er Er Er Er Er Er Er Er Er Er Er Er Er Er Er Er Er Er Er Er Er Er Er Er Er Er Er Er Er Er Er Er Er Er Er Er Er Er Er Er Er Er Er Er Er Er Er Er Er Er Er Er Er Er Er Er Er Er Er Er Er Er Er Er Er Er", "substrate_atoms": 64, "positions_from_the_learned_potential_A": [[-2.2, 5.77, 7.2], [-4.4, 8.08, 8.18], [-4.39, 5.77, 9.68], [-2.2, 8.07, 10.52], [-4.43, 5.81, 13.13], [-2.17, 8.06, 13.78], [-1.91, 5.77, 17.65], [0.15, 7.92, 16.29], [-2.2, 10.38, 7.2], [-4.4, 12.69, 8.18], [-4.39, 10.38, 9.68], [-2.2, 12.68, 10.52], [-4.41, 10.37, 13.09], [-2.14, 12.69, 13.78], [-1.69, 10.11, 17.76], [0.1, 12.78, 16.44], [-6.59, 10.38, 7.2], [-0.0, 3.47, 8.18], [0.0, 1.16, 9.68], [2.19, 3.46, 10.52], [0.01, 1.15, 13.08], [2.2, 3.39, 14.03], [-6.58, 10.38, 15.85], [-4.14, 12.48, 16.33], [2.2, 5.77, 7.2], [-0.0, 8.08, 8.18], [0.0, 5.77, 9.68], [2.19, 8.07, 10.52], [0.02, 5.7, 13.11], [2.19, 8.04, 13.7], [2.19, 5.48, 17.5], [4.25, 7.88, 16.29], [2.2, 10.38, 7.2], [-0.0, 12.69, 8.18], [0.0, 10.38, 9.68], [2.19, 12.68, 10.52], [0.0, 10.39, 13.14], [2.19, 12.69, 13.83], [2.21, 10.26, 17.65], [4.32, 12.79, 16.44], [2.2, 14.99, 7.2], [-0.0, 17.3, 8.18], [0.0, 14.99, 9.68], [-6.59, 8.07, 10.52], [0.03, 15.03, 13.13], [-6.59, 8.21, 13.96], [2.21, 15.45, 17.76], [-4.2, 8.16, 16.38], [-2.2, 14.99, 7.2], [4.39, 8.08, 8.18], [4.4, 5.77, 9.68], [6.59, 8.07, 10.52], [4.38, 5.69, 13.1], [6.56, 8.05, 13.79], [-2.41, 15.01, 17.65], [-0.18, 17.39, 16.36], [6.59, 10.38, 7.2], [4.39, 12.69, 8.18], [4.4, 10.38, 9.68], [-2.2, 3.46, 10.52], [4.4, 10.38, 13.18], [-2.26, 3.47, 13.79], [6.08, 10.07, 17.72], [-0.23, 3.25, 16.32], [2.19, 13.67, 31.2], [3.95, 12.64, 28.41], [2.19, 13.68, 25.49], [3.98, 12.63, 22.59], [2.2, 13.52, 19.73], [3.95, 10.6, 31.2], [5.71, 9.57, 28.41], [3.95, 10.61, 25.49], [5.76, 9.6, 22.63], [4.07, 10.57, 19.65], [5.71, 7.52, 31.2], [-1.32, 15.72, 28.41], [5.71, 7.53, 25.49], [-1.33, 15.73, 22.62], [5.91, 7.67, 19.65], [-1.32, 13.67, 31.2], [0.43, 12.64, 28.41], [-1.32, 13.68, 25.49], [0.41, 12.63, 22.59], [-1.42, 13.64, 19.81], [0.43, 10.6, 31.2], [2.19, 9.57, 28.41], [0.44, 10.61, 25.49], [2.2, 9.58, 22.59], [0.33, 10.57, 19.66], [2.19, 7.52, 31.2], [3.95, 6.49, 28.41], [2.19, 7.53, 25.49], [3.94, 6.55, 22.5], [2.2, 7.65, 19.56], [3.95, 4.45, 31.2], [-3.08, 12.64, 28.41], [3.95, 4.46, 25.49], [-3.13, 12.7, 22.64], [3.97, 4.71, 19.54], [-3.08, 10.6, 31.2], [-1.32, 9.57, 28.41], [-3.08, 10.61, 25.49], [-1.37, 9.6, 22.64], [-3.31, 10.68, 19.86], [-1.32, 7.52, 31.2], [0.43, 6.49, 28.41], [-1.32, 7.53, 25.49], [0.44, 6.55, 22.49], [-1.53, 7.68, 19.63], [0.43, 4.45, 31.2], [2.19, 3.42, 28.41], [0.44, 4.46, 25.49], [2.19, 3.37, 22.33], [0.41, 4.7, 19.53], [-6.6, 10.6, 31.2], [-4.84, 9.57, 28.41], [-6.6, 10.61, 25.49], [-4.91, 9.53, 22.57], [-6.6, 10.55, 18.85], [-4.84, 7.52, 31.2], [-3.08, 6.49, 28.41], [-4.84, 7.53, 25.49], [-3.08, 6.52, 22.62], [-4.95, 7.37, 19.81], [-3.08, 4.45, 31.2], [-1.32, 3.42, 28.41], [-3.08, 4.46, 25.49], [-1.27, 3.47, 22.63], [-2.99, 4.46, 19.81], [7.46, 10.6, 31.2], [-8.35, 9.57, 28.41], [7.47, 10.61, 25.49], [-8.28, 9.52, 22.53], [-1.11, 1.46, 19.83], [0.43, 16.74, 31.2], [2.19, 15.72, 28.41], [0.44, 16.75, 25.49], [2.19, 15.63, 22.68], [0.51, 16.56, 19.78]], "relaxed_positions_A": [[-2.2, 5.77, 7.2], [-4.4, 8.08, 8.18], [-4.39, 5.77, 9.68], [-2.2, 8.07, 10.52], [-4.42, 5.79, 13.13], [-2.18, 8.04, 13.77], [-1.76, 5.74, 17.8], [0.13, 7.93, 16.28], [-2.2, 10.38, 7.2], [-4.4, 12.69, 8.18], [-4.39, 10.38, 9.68], [-2.2, 12.68, 10.52], [-4.39, 10.35, 13.08], [-2.16, 12.69, 13.79], [-1.65, 10.08, 17.88], [0.08, 12.78, 16.48], [-6.59, 10.38, 7.2], [-0.0, 3.47, 8.18], [0.0, 1.16, 9.68], [2.19, 3.46, 10.52], [0.0, 1.13, 13.07], [2.2, 3.24, 13.98], [-6.59, 10.34, 15.97], [-4.21, 12.45, 16.35], [2.2, 5.77, 7.2], [-0.0, 8.08, 8.18], [0.0, 5.77, 9.68], [2.19, 8.07, 10.52], [0.01, 5.69, 13.11], [2.2, 8.03, 13.7], [2.18, 5.57, 17.64], [4.26, 7.89, 16.29], [2.2, 10.38, 7.2], [-0.0, 12.69, 8.18], [0.0, 10.38, 9.68], [2.19, 12.68, 10.52], [-0.0, 10.39, 13.16], [2.2, 12.7, 13.82], [2.21, 10.13, 17.82], [4.33, 12.76, 16.48], [2.2, 14.99, 7.2], [-0.0, 17.3, 8.18], [0.0, 14.99, 9.68], [-6.59, 8.07, 10.52], [0.03, 15.01, 13.13], [-6.59, 8.25, 14.0], [2.21, 15.5, 17.91], [-4.21, 8.15, 16.42], [-2.2, 14.99, 7.2], [4.39, 8.08, 8.18], [4.4, 5.77, 9.68], [6.59, 8.07, 10.52], [4.38, 5.69, 13.1], [6.57, 8.03, 13.77], [-2.58, 14.98, 17.81], [-0.18, 17.38, 16.41], [6.59, 10.38, 7.2], [4.39, 12.69, 8.18], [4.4, 10.38, 9.68], [-2.2, 3.46, 10.52], [4.4, 10.39, 13.17], [-2.24, 3.47, 13.79], [6.03, 10.05, 17.87], [-0.17, 3.23, 16.34], [2.19, 13.71, 30.97], [3.95, 12.68, 28.18], [2.19, 13.72, 25.26], [3.98, 12.67, 22.49], [2.2, 13.57, 19.76], [3.95, 10.64, 30.97], [5.71, 9.61, 28.18], [3.95, 10.65, 25.26], [5.77, 9.64, 22.56], [4.06, 10.61, 19.71], [5.71, 7.57, 30.97], [-1.32, 15.76, 28.18], [5.71, 7.57, 25.26], [-1.34, 15.76, 22.54], [5.9, 7.71, 19.68], [-1.33, 13.71, 30.97], [0.43, 12.68, 28.18], [-1.32, 13.72, 25.26], [0.41, 12.67, 22.49], [-1.4, 13.67, 19.81], [0.43, 10.64, 30.97], [2.19, 9.61, 28.18], [0.44, 10.65, 25.26], [2.2, 9.63, 22.52], [0.33, 10.61, 19.71], [2.19, 7.57, 30.97], [3.95, 6.54, 28.18], [2.19, 7.57, 25.26], [3.94, 6.6, 22.41], [2.19, 7.68, 19.56], [3.95, 4.49, 30.97], [-3.08, 12.68, 28.18], [3.95, 4.5, 25.26], [-3.16, 12.7, 22.54], [4.0, 4.76, 19.55], [-3.08, 10.64, 30.97], [-1.32, 9.61, 28.18], [-3.08, 10.65, 25.26], [-1.38, 9.64, 22.56], [-3.3, 10.71, 19.86], [-1.33, 7.57, 30.97], [0.43, 6.54, 28.18], [-1.32, 7.57, 25.26], [0.45, 6.6, 22.41], [-1.52, 7.71, 19.67], [0.43, 4.49, 30.97], [2.19, 3.46, 28.18], [0.44, 4.5, 25.26], [2.19, 3.4, 22.28], [0.39, 4.75, 19.56], [-6.6, 10.64, 30.97], [-4.84, 9.61, 28.18], [-6.6, 10.65, 25.26], [-4.91, 9.57, 22.48], [-6.6, 10.57, 19.05], [-4.84, 7.57, 30.97], [-3.08, 6.54, 28.18], [-4.84, 7.57, 25.26], [-3.06, 6.54, 22.54], [-4.94, 7.41, 19.88], [-3.08, 4.49, 30.97], [-1.32, 3.46, 28.18], [-3.08, 4.5, 25.26], [-1.25, 3.48, 22.53], [-3.01, 4.49, 19.81], [7.46, 10.64, 30.97], [-8.36, 9.61, 28.18], [7.47, 10.65, 25.26], [-8.28, 9.56, 22.45], [-1.12, 1.5, 19.85], [0.43, 16.79, 30.97], [2.19, 15.76, 28.18], [0.44, 16.8, 25.26], [2.19, 15.68, 22.61], [0.5, 16.6, 19.85]], "largest_force_eV_per_A": 0.061}, "notes_on_the_results": {"warnings": ["The joined cell has rearranged, moving an atom of Pd in BaPd by 2.4 Å, and another search could end elsewhere.", "The crystals have begun to react or mix, and the values include that. These atoms have lost at least half of their shortest bonds to their own crystal, and are bonded to the other: 6 Pd of BaPd (from Pd to Er)."]}, "run_times": ["structure search with the learned potential PET-MAD and D3 (139 atoms): 172 s on 16 vCPUs (Intel Xeon).", "r²SCAN+rVV10 relaxation of a slab in our DFT code, 2 runs (75 to 139 atoms): 267 to 1,859 s each on 16 vCPUs (Intel Xeon).", "r²SCAN+rVV10 single point of a slab in our DFT code (139 atoms): 567 s on 60 vCPUs (Intel Xeon).", "r²SCAN+rVV10 relaxation of a slab in our DFT code (64 atoms): 219 s on 16 vCPUs (Intel Xeon).", "r²SCAN+rVV10 single point of a slab in our DFT code (64 atoms): 827 s on 16 vCPUs (Intel Xeon).", "r²SCAN+rVV10 single point of a slab in our DFT code (75 atoms): 254 s on 16 vCPUs (AMD EPYC)."]}